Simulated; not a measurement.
{"formula": "ScMnAsO", "space_group": "P4/nmm", "property": "surface energy and band edges", "of": {"face": "(1 0 2)", "termination": "MnO, with As at 0.35 Å beneath it as cut"}, "method": {"name": "r²SCAN on a slab, with HSE06 for the band edges that are marked so", "program": "dft", "known_error": "Magnets with a gap are untested, and on ten faces of other crystals ionisation energies were on average 0.8 eV too low in r²SCAN and 0.4 eV off in HSE06, and up to 1.7 and 1.1 too low."}, "notes": ["The slab was started in the crystal's magnetic order, and no other was tried at the face.", "The band edges given are the crystal's own.", "The surface stress is rough: in our test on one face of a metal, it went from 0.8 to 1.9 N/m with the mesh and the thickness.", "The moments are sizes, for each element's outermost atoms, however deep those lie. Each is within a sphere whose radius is about 0.4 of its atom's shortest bond, so a change in that bond at the face changes the value by that alone.", "The cut breaks 9.2 Sc–As (3.19 Å), 4.6 Mn–As (2.49 Å) and 4.6 Sc–O (2.12 Å) bonds per nm², besides 4.6 Mn–Mn (2.69 Å) contacts, for the two new faces together.", "The slab's atoms weren't shaken in DFT, so any distortion that orders the orbitals at the face may have been missed. In our tests with a U on six faces whose ions have a choice of orbitals, shaking lowered two surface energies, by 12 and 23%.", "The slab is bare and stoichiometric. A learned potential (PET-OMat) chose its cut and starting positions, from which r²SCAN relaxed it, with its middle held. A reconstruction may have been missed.", "The remaining notes are on the crystal's structure and ground state.", "r²SCAN can choose the wrong magnetic order, or give one to a crystal that really has none."], "caution": "Some of these results are doubtful; see the notes after them.", "structure": {"origin_choice": 2, "cell": {"a": 3.8, "c": 8.543}, "sites": [["Sc", "2c", 0.25, 0.25, 0.3907], ["Mn", "2a", 0.75, 0.25, 0], ["As", "2c", 0.25, 0.25, 0.8108], ["O", "2b", 0.75, 0.25, 0.5]], "relaxed_in": "r²SCAN", "starting_structure": "a calculated one from the Open Quantum Materials Database", "slab": {"atoms": 96, "thickness_A": 17.0, "surface_cell": {"a": 7.6, "b": 11.43, "gamma": 90.0}}}, "values": {"surface_energy_J_per_m2": 0.73, "ionisation_energy_eV": 4.29, "electron_affinity_eV": 3.88, "ionisation_energy_hse06_eV": 4.7, "electron_affinity_hse06_eV": 3.75, "work_function_eV": 3.83, "gap_at_face_eV": 0.0, "tensile_surface_stress_averaged_over_directions_N_per_m": 1.6, "outer_atoms_move_out_from_slab_middle_A": {"Mn": 0.41, "O": -0.22}, "moment_within_spheres_of_topmost_atoms_μB": {"Mn": 4.0}, "their_moment_within_spheres_in_the_crystal_μB": {"Mn": 3.66}}, "ground_state": {"method": "r²SCAN", "program": "dft", "energy_above_hull_meV_per_atom": 99, "magnetic_order": "antiferromagnetic"}, "notes_on_the_results": {"notes": ["The slab has no gap. That may be because its faces have states of their own, but also because its d or f electrons have filled other orbitals than in the crystal, so all its values are doubtful.", "HSE06 was run on a mesh that is coarse for a slab with no gap, so its band edges are less sure.", "The remaining notes are on the crystal's structure and ground state.", "Without a U, the gap in r²SCAN of a compound with moments on an open d shell can be several times too narrow."]}, "run_times": {"this_property": ["The learned potential PET-OMat, first guess at the structure, which DFT may not use (8 atoms): 8 s on 4 vCPUs (AMD EPYC).", "The learned potential PET-OMat, screening and relaxations of candidate slabs, 4 runs (at most 96 atoms): from 24 s (1 face) to 3.7 min (12 faces) on 16 vCPUs, summing to 5.9 min.", "r²SCAN single point, 13 runs (spin-polarised): from 25 s (16 atoms, 144 k-points) to 21 min (96 atoms, 40 k-points, cell with vacuum) on 16 vCPUs (Intel Xeon), summing to 45 min.", "r²SCAN single point, 3 runs (8 atoms, spin-polarised): from 33 s (256 k-points) to 55 s (240 k-points) on 4 vCPUs (Intel Xeon), summing to 2.3 min.", "r²SCAN relaxation in a fixed cell, 6 runs (spin-polarised, cell with vacuum): from 92 s (64 atoms, 6 k-points, 7 steps) to 4.8 min (96 atoms, 6 k-points, 6 steps) on 16 vCPUs, summing to 17 min.", "r²SCAN relaxation in a fixed cell (96 atoms, 20 k-points, spin-polarised, cell with vacuum, 6 steps): 14 min on 32 vCPUs (Intel Xeon).", "HSE06 single point, 4 runs (spin-polarised): from 19 s (8 atoms, 64 k-points) to 8.8 min (64 atoms, 6 k-points, cell with vacuum) on 16 vCPUs, summing to 13 min.", "PBEsol+U single point (8 atoms, 18 k-points, spin-polarised): 8 s on 4 vCPUs (AMD EPYC).", "r²SCAN single point with band energies, 2 runs (8 atoms, bands at 1 k-point, spin-polarised): 17 s (64 k-points) and 23 s (144 k-points) on 4 vCPUs (Intel Xeon).", "Together these used 29 vCPU-hours.", "These runs were for 4 cuts of its faces together."]}}